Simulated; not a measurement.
{"material": "amorphous SiO₂/largely crystalline HfO₂ with an oxide layer of 50% Lu and 50% Y", "family": "dipole layers between amorphous silica and largely crystalline hafnia", "design": {"dopant": "Lu", "codopant": "Y", "share": 50}, "added_cations_1e14_per_cm2": {"Lu": 3.63, "Y": 3.63}, "method": "Learned potentials made this structure. NEP89 quenched the two films, and PET-MAD relaxed them, and then, with every mass set to 25 u, melted the middle of the stack at 5000 K, held it at 3200 K for 4.5 ps, cooled it to 1400 K in 9 ps and then to 100 K, and relaxed it. r²SCAN at 500 eV (PAW, Γ point, dipole correction) then relaxed it for up to 12 steps, towards 0.12 eV/Å. Atoms tagged 0 stayed where the potentials put them, and those tagged 2 moved as one body. The undoped stacks' and crystalline oxides' values were calculated beforehand in the DFT code, with the same PAW files. A threshold shift is the vacuum step of a blank, which is the same stack with a layer of HfO₂, less this stack's.", "check_against_measurements": "This method missed its check: for six elements, differences between mean shifts were 0.32 V off, where 0.25 was allowed and predicting no change gives 0.44. That supports a large change's direction, and not its size. The other quantities are unchecked. No measured shift was compared for Lu. Measured with Y alone, in other stacks: −0.14 V for 0.1 nm of its oxide, and −0.22 V for 0.7 nm (Zheng et al., IEEE Transactions on Electron Devices, 2022).", "limits": "There is no silicon channel, gate metal or fixed charge, and the layer was put at the interface by hand. The potentials have no explicit long-range electrostatics. PET-MAD's energies favour large dipoles more than r²SCAN's do, so it probably exaggerates differences between layers. The slab's free faces can set its gap. The melt's height is fixed by an assumed volume for each oxide, which the added thickness mostly repeats.", "note": "This is one small glass. Its step scatters from glass to glass by 0.6 to 1.2 V, depending on the layer, so only the mean of many is a prediction. A state's shares are as the DFT code divides it among the atoms, and another division would give other shares.", "zero_of_the_shifts": "The blank only adds HfO₂ to HfO₂, which should shift nothing, yet its vacuum step lies 0.26 ± 0.05 V from that of the stack with no layer, for an unknown cause. So the zero of these shifts is unsure by about that much, and those from the blank were mostly more negative than the measured ones.", "threshold_shift_of_all_cells_V": {"mean": -0.373, "standard_error": 0.077, "cells": 128, "mean_from_the_stack_with_no_layer": -0.108}, "r2SCAN": {"vacuum_step_hafnia_less_silica_eV": -1.788, "slab_gap_eV": 3.399, "highest_filled_state_shares": {"Si": 0.04, "O": 0.95, "Hf": 0.0, "Lu": 0.01, "Y": 0.01}, "lowest_empty_state_shares": {"Si": 0.0, "O": 0.4, "Hf": 0.6, "Lu": 0.0, "Y": 0.0}, "threshold_shift_V": 0.161, "largest_force_left_eV_per_angstrom": 0.105, "dopants": {"Lu": {"effective_coordination_number": 5.44, "oxygen_bond_angstrom": 2.208, "share_of_its_oxygens_on_Si": 0.38, "share_of_its_oxygens_on_Hf": 0.62}, "Y": {"effective_coordination_number": 4.8, "oxygen_bond_angstrom": 2.24, "share_of_its_oxygens_on_Si": 0.44, "share_of_its_oxygens_on_Hf": 0.56}}, "Si_O_Si_bridges": 39, "oxygens_on_one_Si": 17, "O_O_bonds": 0}, "structure_from_the_learned_potentials": {"cell_angstrom": [10.5, 10.5, 29.0], "elements": "Si Si O O Si O O Si O Si Si Si O O O O Si Si O O O O Si O O O O O Si O Si O O O O O Si O Si O Si O O O O O O O O O Si O Si Si Si Si O Si O O O O O Si Si O O O O O O Si O O O O O O Hf O O O O O Hf O O Hf O Hf O O Hf O O O Hf Hf O Hf Hf O O Hf O O O O Hf Hf O Hf Hf Hf O O O O Hf O O O O O O O Hf O Hf Hf O O Hf O O O O Hf Hf Hf O Hf O O Lu O Y O O Lu O O Lu O Lu O O Y Y O O Y O O", "tags": "10011110111001011101001010100101101010011100011111101000111000010011101011221221211222222111112112122221121222212121111222111111212221212121112211111111111111111111", "positions_angstrom": [[5.982, 7.318, 15.778], [10.06, 7.42, 6.202], [2.42, 7.739, 7.34], [4.923, 6.808, 11.789], [2.712, 1.808, 11.827], [0.479, 3.285, 9.367], [6.344, 3.206, 10.307], [6.4, 3.985, 6.748], [6.522, 0.408, 10.906], [8.837, 2.478, 15.958], [6.608, 0.968, 14.66], [7.18, 6.887, 5.895], [9.618, 8.591, 7.253], [2.768, 3.419, 11.718], [2.889, 2.609, 8.264], [0.946, 9.386, 9.899], [9.776, 2.892, 10.368], [7.568, 3.571, 9.428], [6.654, 5.325, 5.805], [10.116, 7.797, 11.624], [2.307, 5.9, 5.544], [6.117, 7.909, 5.165], [6.249, 6.862, 12.827], [0.992, 3.598, 6.738], [4.191, 4.583, 9.76], [8.722, 7.001, 5.336], [1.254, 5.633, 14.438], [6.251, 1.048, 8.312], [8.091, 9.01, 7.618], [6.601, 5.31, 13.075], [3.432, 8.661, 8.19], [2.19, 1.021, 10.494], [1.913, 1.654, 13.23], [0.709, 1.144, 8.185], [8.81, 4.206, 10.254], [4.889, 4.062, 7.317], [8.928, 8.389, 12.668], [2.571, 5.163, 8.018], [4.986, 8.916, 5.79], [3.805, 8.046, 9.624], [1.639, 0.199, 9.198], [1.094, 9.62, 12.665], [0.806, 8.001, 5.297], [0.138, 6.085, 6.962], [6.625, 2.439, 6.167], [8.213, 1.15, 15.079], [8.408, 1.946, 9.46], [4.286, 4.321, 13.807], [8.857, 9.977, 12.605], [7.493, 7.695, 12.247], [3.887, 7.962, 11.219], [2.778, 10.134, 8.183], [0.961, 8.683, 11.371], [1.266, 2.675, 8.073], [3.678, 4.028, 8.384], [6.469, 0.862, 6.687], [2.318, 7.704, 11.664], [5.385, 0.173, 12.04], [10.048, 2.185, 11.725], [7.447, 4.266, 7.947], [7.717, 10.283, 6.631], [4.834, 8.659, 7.396], [3.55, 8.438, 5.103], [7.28, 0.623, 9.512], [1.484, 5.181, 6.793], [7.299, 7.582, 7.381], [9.419, 7.905, 14.158], [7.967, 9.697, 9.101], [7.432, 7.742, 16.343], [5.354, 0.035, 5.762], [4.495, 9.35, 11.771], [2.321, 7.546, 5.725], [10.377, 2.625, 15.418], [5.802, 5.757, 16.154], [3.671, 4.346, 23.846], [6.116, 7.84, 23.894], [7.911, 9.581, 18.07], [6.436, 6.089, 22.082], [7.552, 0.841, 22.361], [10.325, 7.58, 19.652], [3.715, 6.085, 21.885], [0.414, 7.35, 16.562], [5.352, 6.427, 19.082], [8.969, 9.588, 21.885], [7.553, 4.34, 22.368], [8.923, 7.841, 23.842], [3.67, 0.841, 23.837], [2.304, 7.838, 22.363], [6.111, 0.836, 23.886], [6.013, 4.174, 14.776], [2.392, 0.875, 20.256], [2.13, 6.086, 18.134], [9.197, 9.66, 19.699], [7.699, 0.673, 20.12], [8.917, 0.843, 23.838], [5.567, 9.419, 19.289], [1.3, 7.937, 18.326], [10.217, 6.088, 23.47], [0.158, 10.106, 15.284], [2.304, 4.34, 22.368], [4.969, 9.586, 23.465], [6.434, 2.591, 22.079], [1.189, 9.589, 22.083], [3.617, 2.718, 17.215], [2.602, 3.887, 15.976], [6.115, 4.336, 23.897], [2.706, 7.938, 20.056], [8.963, 2.594, 21.885], [4.966, 6.087, 23.473], [2.301, 0.84, 22.366], [3.714, 2.596, 21.887], [9.127, 5.876, 19.819], [7.556, 7.838, 22.367], [3.638, 9.856, 19.696], [1.185, 6.088, 22.076], [10.193, 1.202, 19.82], [7.963, 6.104, 18.272], [7.841, 7.93, 20.196], [8.584, 2.554, 19.586], [8.921, 4.346, 23.843], [3.717, 9.586, 21.881], [1.184, 2.589, 22.076], [1.667, 2.614, 18.019], [10.489, 9.606, 18.084], [4.422, 0.912, 18.334], [2.213, 4.331, 20.338], [1.212, 2.603, 19.875], [2.698, 9.412, 17.903], [10.216, 9.588, 23.472], [3.492, 5.758, 19.593], [0.866, 7.836, 23.893], [0.86, 0.84, 23.895], [4.966, 2.589, 23.472], [2.893, 1.089, 16.13], [0.864, 4.336, 23.893], [7.698, 4.357, 20.25], [3.673, 7.839, 23.836], [6.688, 7.803, 18.472], [10.215, 2.589, 23.47], [3.9, 9.867, 16.269], [5.125, 8.225, 16.844], [6.41, 0.598, 18.263], [6.44, 9.587, 22.074], [8.963, 6.091, 21.885], [2.281, 3.837, 13.844], [3.008, 8.783, 15.034], [4.908, 4.108, 11.614], [5.35, 3.221, 16.45], [10.116, 4.048, 19.424], [10.355, 0.759, 13.388], [6.264, 2.374, 13.991], [4.215, 4.116, 18.671], [9.286, 8.75, 16.192], [5.935, 0.392, 16.083], [6.244, 4.554, 18.034], [9.073, 1.918, 17.5], [7.931, 3.796, 15.868], [1.232, 7.878, 14.267], [0.9, 5.029, 16.448], [4.342, 1.431, 11.982], [5.72, 7.556, 14.211], [0.76, 0.908, 16.874], [6.806, 2.514, 18.6], [6.074, 10.436, 13.508]]}, "structure_after_r2SCAN": {"cell_angstrom": [10.5, 10.5, 29.0], "elements": "Si Si O O Si O O Si O Si Si Si O O O O Si Si O O O O Si O O O O O Si O Si O O O O O Si O Si O Si O O O O O O O O O Si O Si Si Si Si O Si O O O O O Si Si O O O O O O Si O O O O O O Hf O O O O O Hf O O Hf O Hf O O Hf O O O Hf Hf O Hf Hf O O Hf O O O O Hf Hf O Hf Hf Hf O O O O Hf O O O O O O O Hf O Hf Hf O O Hf O O O O Hf Hf Hf O Hf O O Lu O Y O O Lu O O Lu O Lu O O Y Y O O Y O O", "tags": "10011110111001011101001010100101101010011100011111101000111000010011101011221221211222222111112112122221121222212121111222111111212221212121112211111111111111111111", "positions_angstrom": [[5.751, 7.387, 15.651], [10.06, 7.42, 6.202], [2.42, 7.739, 7.34], [4.783, 6.814, 11.737], [2.623, 1.806, 11.778], [0.458, 3.302, 9.342], [6.332, 3.194, 10.311], [6.4, 3.985, 6.748], [6.428, 0.388, 10.86], [8.617, 2.533, 15.837], [6.354, 1.03, 14.596], [7.18, 6.887, 5.895], [9.618, 8.591, 7.253], [2.665, 3.408, 11.607], [2.889, 2.609, 8.264], [0.856, 9.363, 9.813], [9.747, 2.934, 10.334], [7.541, 3.579, 9.426], [6.654, 5.325, 5.805], [9.98, 7.814, 11.567], [2.307, 5.9, 5.544], [6.117, 7.909, 5.165], [6.12, 6.889, 12.718], [0.992, 3.598, 6.738], [4.202, 4.593, 9.748], [8.722, 7.001, 5.336], [0.99, 5.702, 14.324], [6.251, 1.048, 8.312], [8.091, 9.01, 7.618], [6.488, 5.347, 13.005], [3.432, 8.661, 8.19], [2.106, 0.979, 10.48], [1.829, 1.672, 13.182], [0.709, 1.144, 8.185], [8.781, 4.242, 10.227], [4.889, 4.062, 7.317], [8.743, 8.459, 12.524], [2.571, 5.163, 8.018], [4.986, 8.916, 5.79], [3.758, 8.017, 9.604], [1.601, 0.17, 9.166], [0.953, 9.648, 12.556], [0.806, 8.001, 5.297], [0.138, 6.085, 6.962], [6.625, 2.439, 6.167], [7.936, 1.172, 15.074], [8.395, 1.954, 9.472], [4.094, 4.432, 13.724], [8.737, 10.048, 12.418], [7.322, 7.752, 12.081], [3.758, 7.965, 11.194], [2.778, 10.134, 8.183], [0.836, 8.679, 11.287], [1.266, 2.675, 8.073], [3.678, 4.028, 8.384], [6.469, 0.862, 6.687], [2.182, 7.709, 11.598], [5.271, 0.171, 11.968], [10.022, 2.286, 11.717], [7.447, 4.266, 7.947], [7.717, 10.283, 6.631], [4.834, 8.659, 7.396], [3.55, 8.438, 5.103], [7.267, 0.619, 9.514], [1.484, 5.181, 6.793], [7.299, 7.582, 7.381], [9.142, 7.998, 14.045], [7.97, 9.701, 9.102], [7.174, 7.832, 16.249], [5.354, 0.035, 5.762], [4.34, 9.375, 11.723], [2.321, 7.546, 5.725], [10.141, 2.601, 15.234], [5.578, 5.833, 16.053], [3.349, 4.437, 23.689], [5.794, 7.931, 23.736], [7.615, 9.691, 17.938], [6.114, 6.179, 21.924], [7.231, 0.931, 22.204], [10.02, 7.662, 19.503], [3.393, 6.176, 21.728], [0.114, 7.418, 16.432], [5.04, 6.534, 18.964], [8.648, 9.679, 21.728], [7.231, 4.43, 22.21], [8.602, 7.932, 23.685], [3.348, 0.932, 23.68], [1.982, 7.928, 22.206], [5.789, 0.927, 23.729], [5.819, 4.251, 14.697], [2.064, 0.958, 20.1], [1.843, 6.174, 17.981], [8.894, 9.767, 19.555], [7.38, 0.772, 19.98], [8.596, 0.933, 23.681], [5.248, 9.487, 19.14], [0.999, 8.023, 18.189], [9.896, 6.179, 23.313], [-0.032, 10.144, 15.166], [1.982, 4.43, 22.21], [4.647, 9.677, 23.308], [6.113, 2.681, 21.922], [0.868, 9.68, 21.926], [3.357, 2.806, 17.08], [2.335, 3.942, 15.82], [5.793, 4.426, 23.74], [2.375, 8.027, 19.913], [8.641, 2.684, 21.728], [4.645, 6.178, 23.316], [1.979, 0.931, 22.209], [3.392, 2.687, 21.73], [8.833, 5.964, 19.67], [7.234, 7.929, 22.21], [3.33, 9.953, 19.542], [0.863, 6.179, 21.919], [9.884, 1.284, 19.711], [7.659, 6.187, 18.144], [7.534, 8.023, 20.056], [8.298, 2.645, 19.433], [8.6, 4.437, 23.686], [3.395, 9.677, 21.724], [0.862, 2.68, 21.919], [1.395, 2.721, 17.877], [10.211, 9.702, 17.956], [4.128, 1.042, 18.283], [1.904, 4.421, 20.186], [0.91, 2.693, 19.721], [2.424, 9.478, 17.74], [9.895, 9.679, 23.315], [3.183, 5.853, 19.449], [0.544, 7.927, 23.736], [0.538, 0.931, 23.738], [4.644, 2.68, 23.315], [2.657, 1.151, 16.031], [0.543, 4.427, 23.736], [7.378, 4.449, 20.089], [3.352, 7.93, 23.678], [6.391, 7.886, 18.344], [9.893, 2.68, 23.313], [3.623, 9.902, 16.098], [4.841, 8.282, 16.678], [6.093, 0.685, 18.15], [6.118, 9.678, 21.916], [8.642, 6.181, 21.728], [2.076, 3.939, 13.687], [2.769, 8.834, 14.844], [4.835, 4.035, 11.593], [5.105, 3.309, 16.349], [9.819, 4.151, 19.294], [10.256, 0.795, 13.282], [6.007, 2.429, 13.909], [3.92, 4.214, 18.539], [9.012, 8.864, 16.058], [5.612, 0.476, 15.988], [5.958, 4.645, 17.964], [8.887, 2.061, 17.397], [7.74, 3.866, 15.714], [0.958, 7.919, 14.168], [0.64, 5.09, 16.321], [4.256, 1.453, 11.911], [5.584, 7.623, 14.08], [0.537, 0.982, 16.742], [6.548, 2.593, 18.428], [5.934, 10.457, 13.448]]}, "run_times": ["melt and quench of 2 cells with the learned potential PET-MAD, 64 runs (164 atoms): 2,047 to 5,212 s each on 4 vCPUs (AMD EPYC, Intel Xeon).", "r²SCAN relaxation, 128 runs (164 atoms): 135 to 1,045 s each on 16 vCPUs (AMD EPYC, Intel Xeon).", "HSE06 single point, 4 runs (164 atoms): 810 to 1,024 s each on 16 vCPUs (Intel Xeon)."]}